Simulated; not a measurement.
{"formula": "Ca2ZnGa6", "space_group": "C2/m", "property": "relaxed structure and formation energy", "method": {"name": "r²SCAN", "program": "dft", "known_error": "On alloys and other crystals with few anions or none in our tests, it missed measured formation enthalpies by 0.05 eV per atom and volumes by 1.5% on average. Its competing phases and elements may have used any of our builds. Put on one zero, their energies agreed within 0.13 meV per atom in nine of ten, but about one magnetic run in fifty ended in another state."}, "notes": ["A learned potential took the relaxation's first steps, and DFT finished it. No distortion of lower symmetry was looked for, except any that an order of spins or orbitals brings, so the crystal may be unstable against one.", "The hull is built from a list of measured and predicted phases of these elements, in the same method. Most of those were relaxed by a learned potential and then loosely by DFT, which in a few left the potential's cell as it was.", "The states at the Fermi level are averaged over about 0.1 eV.", "A label such as Ga1 counts that element's sites, in the structure's order.", "The formation energy is relative to fcc Ca, hcp Zn and α-Ga.", "Our list of phases has no other structure of this formula, so none was compared."], "structure": {"cell": {"a": 10.196, "b": 5.89, "c": 6.126, "beta": 106.37}, "sites": [["Ca", "4i", 0.3529, 0, 0.1483], ["Zn", "2a", 0, 0, 0], ["Ga", "4i", 0.1181, 0, 0.673], ["Ga", "8j", 0.1364, 0.2756, 0.335]], "relaxed_in": "r²SCAN", "before_relaxation": {"source": "a calculated one from the Alexandria database", "space_group": "C2/m", "cell": {"a": 10.407, "b": 6.013, "c": 6.107, "beta": 106.42}, "sites": [["Ca", "4i", 0.3523, 0, 0.1522], ["Zn", "2a", 0, 0, 0], ["Ga", "4i", 0.1207, 0, 0.6729], ["Ga", "8j", 0.1356, 0.2766, 0.3337]]}}, "values": {"formation_energy_eV_per_atom": -0.348, "energy_above_hull_meV_per_atom": 113, "cohesive_energy_eV_per_atom": 2.87, "band_gap_eV": 0.0, "states_at_fermi_level_per_eV_per_atom": 0.32, "unenhanced_sommerfeld_coefficient_mJ_per_K2_per_mol_of_atoms": 0.74, "density_g_per_cm3": 5.31, "volume_Å3_per_atom": 19.61, "magnetic_order": "none", "dimensions_of_bonding": 3, "is_polar": false, "nearest_neighbours_Å": {"Zn–Ga": 2.61, "Ga–Ga": 2.63, "Ca–Ga": 3.09}, "neighbours": {"Ca": "11 Ga at 3.09 to 3.40 Å, 3 Zn (1 at 3.45 and 2 at 3.54 Å) and 2 Ca at 3.77 Å", "Zn": "6 Ga (2 at 2.61 and 4 at 2.68 Å) and 6 Ca (2 at 3.45 and 4 at 3.54 Å)", "Ga1": "1 Zn at 2.61 Å, 7 Ga at 2.68 to 3.05 Å and 3 Ca (2 at 3.13 and 1 at 3.21 Å)", "Ga2": "6 Ga at 2.63 to 3.25 Å, 1 Zn at 2.68 Å and 4 Ca at 3.09 to 3.40 Å"}, "lowest_mixture_of_other_formulas": [{"formula": "CaZnGa3", "space_group": "I-4m2", "share_of_atoms": 0.556, "formation_energy_eV_per_atom": -0.438, "structure_is_from": "Alexandria"}, {"formula": "CaGa4", "space_group": "I4/mmm", "share_of_atoms": 0.278, "formation_energy_eV_per_atom": -0.422, "structure_is_from": "the Materials Project"}, {"formula": "CaGa2", "space_group": "P6_3/mmc", "share_of_atoms": 0.167, "formation_energy_eV_per_atom": -0.601, "structure_is_from": "the Materials Project"}], "energy_above_that_mixture_meV_per_atom": 113}, "notes_on_the_results": {"notes": ["No moments survive from a start with parallel spins."]}, "run_times": {"relaxation_and_ground_state": ["The learned potential PET-MAD, first guess at the structure, which DFT may not use (9 atoms): 14 s on 4 vCPUs (AMD EPYC).", "r²SCAN single point, 3 runs (9 atoms): from 12 s (60 k-points, spin-polarised) to 21 s (180 k-points, spin-polarised, light settings) on 4 vCPUs (AMD EPYC), summing to 45 s.", "r²SCAN single point (9 atoms, 540 k-points): 9 s on 16 vCPUs (AMD EPYC).", "r²SCAN relaxation, 2 runs (9 atoms, 5 steps): 6 s (245 k-points) and 20 s (540 k-points) on 16 vCPUs (AMD EPYC).", "r²SCAN single point with band energies (9 atoms, 297 k-points, bands at 364 k-points): 21 s on 16 vCPUs (AMD EPYC).", "Together these used 19 vCPU-minutes."]}}